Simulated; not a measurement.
{"formula": "ScB2", "space_group": "P6/mmm", "property": "surface energy and work function", "of": {"face": "(0 0 0 1)", "terminations": ["Sc, with 2 B at 1.76 Å beneath it as cut", "2 B, with Sc at 1.76 Å beneath it as cut"]}, "method": {"name": "r²SCAN on a slab", "program": "dft", "known_error": "In our r²SCAN tests, work functions were 0.2 eV too low on average and up to 0.7 (37 faces of 16 crystals), and five elements' mean surface energies within 21% of measurement; compounds' are untested."}, "notes": ["The surface stress is rough: in our test on one face of a metal, it went from 0.8 to 1.9 N/m with the mesh and the thickness.", "The cut breaks 70.2 Sc–B (2.53 Å) and 11.7 Sc–Sc (3.53 Å) bonds per nm², for the two new faces together.", "The slab's two sides differ, so its energy and stress are their means, and any pair of numbers is in the order of the terminations.", "The slab is bare and stoichiometric. A learned potential (PET-OMat) chose its cut and starting positions, from which r²SCAN relaxed it, with its middle held. A reconstruction may have been missed, and no other thickness was tried."], "values": {"mean_surface_energy_J_per_m2": 3.46, "work_function_eV": [3.97, 5.66], "mean_tensile_surface_stress_averaged_over_directions_N_per_m": 1.1, "outer_atoms_move_out_from_slab_middle_A": [{"Sc": -0.03}, {"B": -0.11}]}, "measured": ["Measured on ScB2 (P6/mmm): work function 2.9 eV (298 K).", "Measured on ScB2 (P6/mmm): work function 2.9 eV (Richardson constant 4.6, thermionic emission).", "Measured on ScB2 (P6/mmm): work function 2.8 eV (Richardson value, stabilized emission, A = 4.6 A/cm2/K2, thermionic emission)."], "structure": {"cell": {"a": 3.142, "c": 3.526}, "sites": [["Sc", "1a", 0, 0, 0], ["B", "2d", "1/3", "2/3", 0.5]], "relaxed_in": "r²SCAN", "starting_structure": "a measured one from the Crystallography Open Database", "slab": {"atoms": 12, "thickness_A": 14.1, "surface_cell": {"a": 3.14, "b": 3.14, "gamma": 120.0}}}, "ground_state": {"method": "r²SCAN", "program": "dft", "energy_above_hull_meV_per_atom": 0, "magnetic_order": "none"}, "notes_on_the_results": {"notes": ["Another cut of this face gives 3.44 J/m²."]}, "run_times": {"this_property": ["The learned potential PET-OMat, first guess at the structure, which DFT may not use (3 atoms): 10 s on 4 vCPUs (AMD EPYC).", "The learned potential PET-OMat, screening and relaxations of candidate slabs, 3 runs (at most 112 atoms): from 21 s (1 face) to 91 s (12 faces) on 16 vCPUs, summing to 2.4 min.", "r²SCAN relaxation in a fixed cell, 4 runs (cell with vacuum): from 53 s (21 atoms, 144 k-points, 4 steps) to 1.9 min (36 atoms, 72 k-points, 5 steps) on 16 vCPUs, summing to 5.0 min.", "r²SCAN relaxation in a fixed cell (12 atoms, 144 k-points, cell with vacuum, 4 steps): 15 s on 4 vCPUs (AMD EPYC).", "r²SCAN single point, 5 runs: from 6 s (6 atoms, 3,420 k-points) to 56 s (36 atoms, 144 k-points, cell with vacuum) on 16 vCPUs, summing to 2.2 min.", "r²SCAN single point, 5 runs: from 4 s (3 atoms, 6,156 k-points) to 54 s (3 atoms, 10,044 k-points) on 4 vCPUs (Intel Xeon), summing to 2.2 min.", "Together these used 2.7 vCPU-hours.", "These runs were for 5 cuts of its faces together."]}}